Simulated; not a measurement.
{"formula": "Pt2AgSi4", "space_group": "R-3m", "property": "Bader charges", "method": {"name": "r²SCAN, with Bader's analysis of the density", "program": "our DFT code", "known_error": "In our tests on over 100 crystals, our DFT code's and VASP's mean charges of an element differed by 0.01 e in the median, and by about 0.3 e at most, in perchlorates, where our DFT code's match a calculation with all the electrons."}, "notes": ["Sites are numbered by element in the order of the structure's list, and are given only where an element's atoms differ by 0.05 e or more.", "A Bader charge is not an oxidation state: in a salt it's usually smaller, and in an alloy it also counts how the atoms share the space.", "Our own script averages the atoms' charges, and gives any maximum of the density on a bond between two like atoms of a non-metal or metalloid to those atoms.", "Electrons between the atoms, as in an electride, count as an atom's unless the density has a maximum there.", "The values leave out spin–orbit coupling."], "structure": {"cell": {"a": 3.975, "c": 25.892}, "sites": [["Pt", "6c", 0, 0, 0.1041], ["Ag", "3a", 0, 0, 0], ["Si", "6c", 0, 0, 0.1983], ["Si", "6c", 0, 0, 0.3982]], "relaxed_in": "r²SCAN", "starting_structure": "a calculated one from the Alexandria database"}, "values": {"mean_charges_e": {"Pt": -1.96, "Ag": 0.04, "Si": 0.97}, "charges_of_unlike_sites_e": {"Si1": 1.3, "Si2": 0.64}, "mean_basin_volumes_Å3": {"Pt": 22.9, "Ag": 19.7, "Si": 13.1}}, "ground_state": {"method": "r²SCAN", "program": "our DFT code", "energy_above_hull_meV_per_atom": 98, "magnetic_order": "none"}, "run_times": {"this_property": ["Our DFT code, r²SCAN single point with Bader charges (7 atoms, 800 k-points): 18 s on 4 vCPUs (Intel Xeon)."]}}